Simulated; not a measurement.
{"formula": "Ti2AlN", "space_group": "P6_3/mmc", "property": "relaxed structure and ground state", "method": {"name": "r²SCAN+D4", "program": "dft", "in_general": "The crystal is relaxed with density functional theory in a plane-wave PAW code, using r²SCAN+D4, with spin. That is r²SCAN, a meta-GGA functional, with the D4 correction for dispersion forces. DFT starts from a learned potential's guess (PET-MAD or PET-OMat) where that lies near the starting structure, and from the starting structure too where the guess goes far. A few collinear magnetic orders are tried wherever a moment survives, and the relaxation keeps the starting symmetry unless such an order lowers it. All this is at 0 K, for perfectly ordered crystals, without zero-point energy, spin–orbit coupling or a Hubbard U. D4 adds an attraction between pairs of atoms, whose strength goes by their elements, their numbers of neighbours and their estimated charges, and a term for triples. For many elements the pairs' strength can change abruptly with the number of neighbours, which put steps of up to 40 meV per atom in the energies of their measured crystals as we scaled the cells. Such steps turned up with Be, Na, Mg, K, Ca, Cr, Mn, Fe, Co, Ni, Rb, Sr, Tc, Ru, Pd, In, Sn, Cs, Ba, Eu, Re, Os, Tl and Pb, though seldom with some of them. Smaller ones, of up to about 7 meV per atom, also turned up with some of the other elements, most often Mo and W."}, "values": {"volume_Å3_per_atom": 12.96, "density_g_per_cm3": 4.38, "formation_energy_eV_per_atom": -1.327, "band_gap_eV": 0.0, "magnetic_order": "none"}, "structure": {"cell": {"a": 2.969, "c": 13.582}, "sites": [["Ti", "4f", "1/3", "2/3", 0.5857], ["Al", "2c", "1/3", "2/3", 0.25], ["N", "2a", 0, 0, 0]], "relaxed_in": "r²SCAN+D4", "starting_structure": "a calculated one from the Materials Project", "before_relaxation": {"space_group": "P6_3/mmc", "cell": {"a": 2.98, "c": 13.624}, "sites": [["Ti", "4f", "1/3", "2/3", 0.5858], ["Al", "2c", "1/3", "2/3", 0.25], ["N", "2a", 0, 0, 0]]}}, "notes_on_the_results": {"notes": ["Relaxed Ti₂AlN: space group P6_3/mmc, 8 atoms in the primitive cell, 12.96 Å³ per atom, 4.38 g/cm³", "Neighbours: Ti has 3 N at 2.07 Å, 3 Al at 2.81 Å and 9 Ti (3 at 2.89 and 6 at 2.97 Å). Al has 6 Ti at 2.81 Å and 6 Al at 2.97 Å [anticuboctahedron]. N has 6 Ti at 2.07 Å [NTi₆ octahedron].", "Formation energy: −1.327 eV per atom, from ω-Ti (space group P6/mmm; r²SCAN+D4 puts this form 18 meV per atom lower than hcp Ti), fcc Al (space group Fm-3m) and N₂ molecules.", "Magnetism: no moments. No lower state came from starting with parallel spins.", "Band gap (r²SCAN+D4): none, so it is a metal. The density of states at the Fermi level, averaged over about 0.1 eV, is 0.46 per eV per atom."]}, "run_times": {"this_calculation": ["r²SCAN+D4 single point, 5 runs (8 atoms): from 8 s (432 k-points, light settings) to 17 s (1,156 k-points) on 4 vCPUs (Intel Xeon), summing to 60 s.", "r²SCAN+D4 relaxation (8 atoms, 441 k-points, 6 steps): 20 s on 4 vCPUs (Intel Xeon).", "r²SCAN+D4 relaxation (8 atoms, 1,156 k-points, 4 steps): 9 s on 16 vCPUs (Intel Xeon).", "r²SCAN+D4 single point with band energies (8 atoms, 507 k-points, bands at 174 k-points): 19 s on 4 vCPUs (Intel Xeon).", "Together these used 9.0 vCPU-minutes."]}}